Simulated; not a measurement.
{"formula": "BaSrCeFeO6", "space_group": "F-43m", "property": "magnetic ground state among collinear orders", "method": {"name": "r²SCAN+U (U = 1 eV on Ce and 2.5 eV on Fe)", "program": "dft", "known_error": "On oxides and halides with a U in our tests, it told rightly whether a magnet has a net moment or is an antiferromagnet in 158 of 184, missed measured ordered moments by 0.3 μB on average, and gave an order to 10 of 11 that really have none."}, "notes": ["The moments are spins alone, and a site's is that within a sphere whose radius is about 0.4 of its atom's shortest bond.", "The polarisation is averaged over about 0.1 eV."], "caution": "Some of these results are doubtful; see the notes after them.", "structure": {"cell": {"a": 8.295}, "sites": [["Ba", "4a", 0, 0, 0], ["Sr", "4b", 0.5, 0.5, 0.5], ["Ce", "4c", 0.25, 0.25, 0.25], ["Fe", "4d", 0.75, 0.75, 0.75], ["O", "24g", 0.5144, 0.25, 0.25]], "relaxed_in": "r²SCAN+U (U = 1 eV on Ce and 2.5 eV on Fe)", "starting_structure": "a calculated one from the Materials Project"}, "values": {"magnetic_order": "ferromagnetic", "kind_of_order_is_decided_in_this_method": false, "net_moment_μB_per_formula_unit": 4.0, "magnetisation_T": 0.33, "site_moments_μB": {"Ce": 0.04, "Fe": 3.6}, "spin_polarisation_at_fermi_level_percent": 100, "whole_band_gap_of_the_insulating_spin_eV": 2.66, "list_of_orders": [{"order": "spins opposed in 2/3 of the Fe–Fe pairs at 5.87 Å", "energy_meV_per_magnetic_atom": -2.3}, {"order": "parallel spins", "energy_meV_per_magnetic_atom": 0}, {"order": "spins opposed in 1/4 of the Fe–Fe pairs at 5.87 Å", "energy_meV_per_magnetic_atom": 62}, {"order": "spins opposed in half of the Fe–Fe pairs at 5.87 Å", "energy_meV_per_magnetic_atom": 152}]}, "ground_state": {"method": "r²SCAN+U", "program": "dft", "energy_above_hull_meV_per_atom": 85}, "notes_on_the_results": {"notes": ["By their coarse meshes of k-points, the list's energies can be several meV off.", "The magnetic order is undecided, since the lowest states are too close to rank with confidence. One of them has opposed spins and no net moment, and the values are for another.", "This is the lowest state found from nine collinear starts. The list's distances and energies, per Fe, are from rougher runs with fewer k-points, on the structure relaxed from parallel spins. With the full k-points, and relaxed only where that promised a gain, the best other state lies 0.7 meV per Fe higher. The list leaves out the state without moments, which lies at +2583.", "The Fe ions lie on a symmetry axis and, by a rough count from the net moment, may have their d level partly filled. Uniform strains that split it led to no clearly lower state, but no run started from a Jahn–Teller distortion that alternates from ion to ion. So r²SCAN+U could have missed a gap that needs such a distortion, or an order of the orbitals or charges.", "The electrons with a U may settle in several states, and this is the lowest that a search found in this cell.", "It is a half-metal, with its gap in the minority spin.", "The crystal comes out as a metal with its U, which suits insulators: a U favours moments, and an order of charges or orbitals that would open a gap can be missed."]}}